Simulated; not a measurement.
{"formula": "CaMoO4", "space_group": "C2/m", "property": "core-level binding energy in X-ray photoemission", "of": {"line": "O 1s"}, "method": {"name": "HSE06 without the valence electrons' spin–orbit coupling, with a core electron taken out of one atom in a supercell of 48 atoms, and the valence electrons relaxed (ΔSCF)", "program": "dft", "known_error": "In our tests without moments, this calculation in HSE06 missed 25 measured lines of B to Ti by 0.45 eV on average, mostly on the low side."}, "notes": ["The hole leaves the supercell charged. The DFT code adds 0.75 eV for its periodic images, with the electrons' permittivity of 2.9 to 3.0 that it gives in r²SCAN.", "Counted from the valence band's top, an energy tells as much of that top as of the atom's charge, and a spectrum that is counted from the Fermi level would lie higher.", "The sites of O are numbered as the structure lists them, and a value without a site is the mean over its atoms.", "The energies are the calculation's own, with no measured line to set their scale. In the supercell, the DFT code's search for a lower state of the electrons was off. Satellites, vibrations and surfaces are left out.", "The remaining notes are on the crystal's structure and ground state.", "In a wide-gap oxide of Ti, V, Nb, Ta, Mo or W, the gap in r²SCAN is typically 0 to 15% below the measured edge of absorption, by our tests."], "caution": "The crystal's structure or ground state is in some doubt; see the notes after the results.", "structure": {"cell": {"a": 10.997, "b": 10.059, "c": 7.465, "beta": 103.58}, "sites": [["Ca", "4g", 0, 0.1879, 0], ["Ca", "4i", 0.2117, 0, 0.3663], ["Mo", "4h", 0, 0.25, 0.5], ["Mo", "4i", 0.2684, 0, 0.9029], ["O", "4i", 0.1453, 0, 0.0316], ["O", "4i", 0.202, 0, 0.6658], ["O", "8j", 0.0445, 0.1551, 0.3218], ["O", "8j", 0.1272, 0.3491, 0.6037], ["O", "8j", 0.1418, 0.3566, 0.0397]], "relaxed_in": "r²SCAN", "starting_structure": "a guess, made by putting other elements into another crystal's structure, and relaxing or resizing it with learned potentials"}, "values": {"binding_energy_from_the_valence_band_top_eV": 526.61, "binding_energy_from_the_valence_band_top_by_site_eV": {"O1": 526.86, "O2": 526.64, "O3": 526.5, "O4": 526.57, "O5": 526.63}, "counted_from": "the valence band's top"}, "ground_state": {"method": "r²SCAN", "program": "dft", "energy_above_hull_meV_per_atom": 70, "magnetic_order": "none"}, "notes_on_the_results": {"notes": ["The same calculation in plain r²SCAN gives a mean of 528.03 eV. Part of that difference is the core's own, and alike in all of the element's crystals.", "The remaining notes are on the crystal's structure and ground state.", "The crystal lies 70 meV per atom above another structure of this formula, a measured one (COD 1570754) in space group I4_1/a."]}, "run_times": {"this_property": ["HSE06 single point (24 atoms, 12 k-points): 19 s on 16 vCPUs (AMD EPYC).", "r²SCAN DFPT permittivity and Born charges with their ground state (24 atoms, 24 k-points, further k-points of its own for the field's response): 18 s on 16 vCPUs (AMD EPYC).", "pydefect, image-charge correction: 2 s on 4 vCPUs (Intel Xeon).", "HSE06 ΔSCF core-level binding energy from a ground state and a spin-polarised core-hole run, 5 runs (48 atoms, 6 k-points): 9.9 to 21 min each on 16 vCPUs, summing to 72 min.", "r²SCAN single point (24 atoms, 12 k-points): 10 s on 4 vCPUs (AMD EPYC).", "r²SCAN ΔSCF core-level binding energy from a ground state and a spin-polarised core-hole run, 5 runs (48 atoms, 6 k-points): 33 s to 2.3 min each on 16 vCPUs, summing to 5.2 min.", "Together these used 21 vCPU-hours."]}}